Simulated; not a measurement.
{"material": "amorphous SiO₂/largely crystalline HfO₂ with an oxide layer of 75% Gd and 25% In", "family": "dipole layers between amorphous silica and largely crystalline hafnia", "design": {"dopant": "Gd", "codopant": "In", "share": 25}, "added_cations_1e14_per_cm2": {"Gd": 5.44, "In": 1.81}, "method": "Learned potentials made this structure. NEP89 quenched the two films, and PET-MAD relaxed them, and then, with every mass set to 25 u, melted the middle of the stack at 5000 K, held it at 3200 K for 4.5 ps, cooled it to 1400 K in 9 ps and then to 100 K, and relaxed it. r²SCAN in VASP at 420 eV (PAW, Γ point, dipole correction) then relaxed it for up to 12 steps, towards 0.12 eV/Å. Atoms tagged 0 stayed where the potentials put them, and those tagged 2 moved as one body. A threshold shift is the vacuum step of a blank, which is the same stack with a layer of HfO₂, less this stack's. The learned potential is poor for open 4f shells, so it melted Y in place of Gd, and only the DFT relaxation tells the two apart. There Gd is trivalent, with its 4f electrons held in the core, so their levels are left out of the gap. Our DFT code has no PAW file of Eu, Gd or Yb with 4f in the core, so VASP calculated these cells. The undoped ones are our DFT code's.", "check_against_measurements": "This method missed its check: for six elements, differences between mean shifts were 0.32 V off, where 0.25 was allowed and predicting no change gives 0.44. That supports a large change's direction, and not its size. The other quantities are unchecked. Measured with Gd alone, in other stacks: about −0.35 V from a cap of unknown dose, though +0.11 V without the gate's silicon overlayer (Caraveo-Frescas et al., Applied Physics Letters, 2012). No measured shift was compared for In.", "limits": "There is no silicon channel, gate metal or fixed charge, and the layer was put at the interface by hand. The potentials have no explicit long-range electrostatics. PET-MAD's energies favour large dipoles more than r²SCAN's do, so it probably exaggerates differences between layers. The slab's free faces can set its gap. The melt's height is fixed by an assumed volume for each oxide, which the added thickness mostly repeats.", "note": "This is one small glass. Its step scatters from glass to glass by 0.6 to 1.2 V, depending on the layer, so only the mean of many is a prediction. A state's shares are of its weight inside VASP's PAW spheres, and another division would give other shares.", "zero_of_the_shifts": "The blank only adds HfO₂ to HfO₂, which should shift nothing, yet its vacuum step lies 0.26 ± 0.05 V from that of the stack with no layer, for an unknown cause. So the zero of these shifts is unsure by about that much, and those from the blank were mostly more negative than the measured ones.", "threshold_shift_of_all_cells_V": {"mean": -0.324, "standard_error": 0.075, "cells": 127, "mean_from_the_stack_with_no_layer": -0.064}, "r2SCAN": {"vacuum_step_hafnia_less_silica_eV": -1.316, "slab_gap_eV": 3.107, "highest_filled_state_shares": {"O": 0.95, "Si": 0.0, "Hf": 0.05, "Gd": 0.0, "In": 0.0}, "lowest_empty_state_shares": {"O": 0.41, "Si": 0.0, "Hf": 0.14, "Gd": 0.05, "In": 0.4}, "threshold_shift_V": -0.107, "largest_force_left_eV_per_angstrom": 0.368, "dopants": {"Gd": {"effective_coordination_number": 5.41, "oxygen_bond_angstrom": 2.309, "share_of_its_oxygens_on_Si": 0.29, "share_of_its_oxygens_on_Hf": 0.75}, "In": {"effective_coordination_number": 4.25, "oxygen_bond_angstrom": 2.114, "share_of_its_oxygens_on_Si": 0.11, "share_of_its_oxygens_on_Hf": 0.89}}, "Si_O_Si_bridges": 44, "oxygens_on_one_Si": 8, "O_O_bonds": 0}, "structure_from_the_learned_potentials": {"cell_angstrom": [10.5, 10.5, 29.0], "elements": "O O Si O O O O O O Si Si O Si Si Si O O O Si O O O Si O O O Si Si O O Si O O O Si O Si O O Si O O O O O Si O Si O Si Si O O Si Si Si O O O O O Si O O O O Si Si O O O O Hf Hf O Hf O O Hf O Hf O O Hf Hf O Hf O Hf O O O O O O Hf O O O O O Hf O Hf O O Hf Hf O O Hf O O O O O O O O O Hf O O O O Hf O O Hf Hf Hf O O Hf O Hf Hf O O O O O Hf O O O O O Gd In O O O Gd Gd O Gd O Gd Gd In O O O", "tags": "10000100011111010100010000011110100100011101110110011100100100010010101011121212111122212122221111112211112121212221212212112212111122222222112211111111111111111111", "positions_angstrom": [[5.412, 4.38, 10.035], [2.27, 1.735, 8.268], [4.449, 5.534, 6.07], [8.019, 7.15, 5.078], [8.524, 3.012, 6.302], [1.258, 3.864, 10.217], [5.318, 6.712, 5.329], [0.569, 9.319, 8.518], [6.514, 10.289, 7.568], [3.012, 0.831, 9.412], [0.579, 6.773, 12.319], [5.803, 8.656, 9.601], [7.29, 1.395, 11.564], [1.034, 2.423, 11.016], [6.81, 8.898, 8.385], [0.891, 2.493, 12.598], [5.598, 1.404, 5.705], [8.335, 9.039, 9.003], [6.651, 0.181, 5.97], [6.735, 7.722, 7.275], [9.37, 0.597, 7.721], [3.849, 1.252, 12.939], [8.494, 4.187, 7.415], [1.124, 5.967, 8.193], [9.398, 8.479, 6.768], [2.342, 7.92, 7.046], [1.857, 1.486, 6.68], [9.076, 2.993, 9.959], [4.361, 1.364, 10.169], [8.569, 9.728, 14.896], [8.648, 4.926, 12.543], [7.057, 4.287, 8.115], [7.112, 5.406, 12.459], [2.818, 5.676, 5.976], [5.484, 4.293, 8.46], [4.594, 6.023, 11.877], [4.62, 2.615, 6.203], [8.17, 0.663, 5.533], [8.886, 5.684, 6.998], [5.696, 9.102, 11.17], [1.883, 3.89, 15.537], [0.598, 8.395, 12.714], [1.88, 10.378, 6.448], [1.661, 6.121, 13.301], [7.707, 2.116, 10.129], [1.505, 5.409, 9.707], [4.791, 5.529, 7.665], [5.938, 6.496, 12.617], [4.166, 9.275, 11.618], [1.972, 9.331, 7.681], [1.638, 6.504, 6.727], [9.022, 4.156, 11.142], [8.437, 1.402, 12.68], [4.137, 4.865, 10.9], [9.27, 1.555, 6.398], [6.573, 7.714, 5.656], [0.831, 6.468, 10.746], [0.367, 1.914, 6.121], [4.869, 4.063, 5.47], [6.008, 2.294, 12.098], [4.868, 2.918, 7.804], [9.285, 6.987, 6.116], [3.149, 9.836, 8.673], [9.557, 6.288, 12.666], [9.59, 3.572, 8.443], [6.321, 9.27, 5.183], [4.457, 2.078, 11.679], [9.541, 9.507, 8.024], [2.0, 1.046, 10.728], [3.066, 2.214, 5.883], [3.103, 5.519, 9.861], [0.346, 6.641, 5.725], [6.909, 6.964, 18.56], [8.43, 4.552, 19.836], [10.003, 6.194, 15.907], [3.133, 0.724, 22.385], [3.555, 1.42, 16.368], [8.383, 9.815, 21.906], [2.885, 3.206, 16.99], [6.631, 7.41, 23.92], [5.147, 7.293, 15.854], [8.706, 5.829, 18.204], [6.798, 0.623, 20.223], [10.13, 7.295, 17.775], [10.132, 5.971, 22.396], [3.129, 4.597, 23.87], [8.386, 3.307, 23.493], [3.888, 4.77, 17.639], [4.884, 8.558, 23.49], [5.881, 9.108, 15.592], [1.384, 7.087, 22.104], [4.881, 1.842, 22.1], [4.883, 7.09, 22.102], [3.13, 9.848, 23.853], [6.637, 6.185, 16.613], [7.423, 10.034, 16.482], [10.193, 1.893, 10.305], [2.884, 5.778, 20.171], [6.796, 5.735, 20.142], [10.248, 8.566, 19.391], [10.131, 7.41, 23.919], [3.133, 5.97, 22.396], [9.994, 3.252, 19.733], [1.185, 4.63, 19.815], [3.103, 0.339, 20.253], [8.238, 8.417, 17.721], [6.632, 5.974, 22.394], [10.264, 8.94, 14.542], [10.136, 2.157, 23.913], [0.53, 8.515, 16.345], [8.383, 8.561, 23.491], [10.1, 5.752, 20.316], [8.388, 4.566, 21.914], [1.387, 1.841, 22.094], [1.378, 9.813, 21.906], [6.884, 8.465, 19.917], [6.635, 9.853, 23.862], [1.088, 0.474, 17.995], [4.888, 9.814, 21.907], [10.137, 4.599, 23.871], [1.382, 9.924, 19.757], [3.133, 2.154, 23.92], [1.59, 3.102, 18.478], [3.372, 9.625, 14.654], [4.878, 4.563, 21.914], [4.882, 3.306, 23.495], [0.745, 0.085, 14.49], [6.633, 4.6, 23.864], [3.199, 6.561, 18.334], [8.451, 9.739, 19.751], [10.194, 1.907, 18.229], [2.613, 8.665, 18.631], [8.381, 7.09, 22.102], [10.135, 0.722, 22.387], [6.633, 2.16, 23.916], [1.383, 8.557, 23.491], [6.633, 0.724, 22.388], [3.135, 7.407, 23.922], [10.132, 9.851, 23.862], [8.384, 1.841, 22.1], [8.546, 0.553, 18.083], [1.193, 6.0, 18.16], [1.385, 3.306, 23.492], [1.383, 4.562, 21.911], [8.854, 4.097, 13.949], [3.651, 3.499, 11.638], [6.644, 10.414, 11.368], [5.703, 10.438, 17.888], [9.907, 2.054, 14.064], [1.519, 5.86, 15.297], [7.559, 3.461, 18.331], [6.778, 1.345, 15.957], [9.722, 2.74, 16.478], [8.45, 4.624, 16.201], [4.913, 0.676, 14.823], [4.996, 7.551, 18.169], [2.333, 9.85, 16.514], [3.107, 7.032, 16.223], [2.498, 10.006, 12.699], [4.891, 9.553, 19.67], [6.63, 1.699, 18.338], [10.132, 0.543, 20.226], [6.412, 7.934, 12.072], [5.466, 6.54, 14.146]]}, "structure_after_r2SCAN": {"cell_angstrom": [10.5, 10.5, 29.0], "elements": "O O Si O O O O O O Si Si O Si Si Si O O O Si O O O Si O O O Si Si O O Si O O O Si O Si O O Si O O O O O Si O Si O Si Si O O Si Si Si O O O O O Si O O O O Si Si O O O O Hf Hf O Hf O O Hf O Hf O O Hf Hf O Hf O Hf O O O O O O Hf O O O O O Hf O Hf O O Hf Hf O O Hf O O O O O O O O O Hf O O O O Hf O O Hf Hf Hf O O Hf O Hf Hf O O O O O Hf O O O O O Gd In O O O Gd Gd O Gd O Gd Gd In O O O", "tags": "10000100011111010100010000011110100100011101110110011100100100010010101011121212111122212122221111112211112121212221212212112212111122222222112211111111111111111111", "positions_angstrom": [[5.405, 4.365, 10.033], [2.27, 1.735, 8.268], [4.449, 5.534, 6.07], [8.019, 7.15, 5.078], [8.524, 3.012, 6.302], [1.233, 3.852, 10.236], [5.318, 6.712, 5.329], [0.569, 9.319, 8.518], [6.514, 10.289, 7.568], [2.989, 0.832, 9.41], [0.559, 6.835, 12.26], [5.803, 8.598, 9.573], [7.266, 1.452, 11.484], [0.978, 2.396, 11.017], [6.81, 8.898, 8.385], [0.843, 2.444, 12.596], [5.598, 1.404, 5.705], [8.335, 9.036, 9.003], [6.651, 0.181, 5.97], [6.735, 7.722, 7.275], [9.37, 0.597, 7.721], [3.739, 1.34, 12.887], [8.494, 4.187, 7.415], [1.124, 5.967, 8.193], [9.398, 8.479, 6.768], [2.342, 7.92, 7.046], [1.857, 1.486, 6.68], [9.05, 3.026, 9.931], [4.301, 1.457, 10.158], [9.184, 10.374, 14.814], [8.63, 5.027, 12.416], [7.057, 4.287, 8.115], [7.067, 5.443, 12.423], [2.818, 5.676, 5.976], [5.484, 4.293, 8.46], [4.641, 6.192, 11.691], [4.62, 2.615, 6.203], [8.17, 0.663, 5.533], [8.886, 5.684, 6.998], [5.804, 9.132, 11.11], [2.141, 4.193, 15.449], [0.625, 8.427, 12.745], [1.88, 10.378, 6.448], [1.654, 6.11, 13.174], [7.635, 2.222, 10.077], [1.481, 5.398, 9.701], [4.791, 5.529, 7.665], [5.947, 6.596, 12.53], [4.293, 9.324, 11.564], [1.972, 9.331, 7.681], [1.638, 6.504, 6.727], [8.996, 4.236, 11.043], [8.379, 1.528, 12.608], [4.145, 4.941, 10.862], [9.27, 1.555, 6.398], [6.573, 7.714, 5.656], [0.826, 6.513, 10.689], [0.367, 1.914, 6.121], [4.869, 4.063, 5.47], [5.942, 2.223, 12.144], [4.868, 2.918, 7.804], [9.285, 6.987, 6.116], [3.149, 9.836, 8.673], [9.508, 6.393, 12.511], [9.59, 3.572, 8.443], [6.321, 9.27, 5.183], [4.382, 2.159, 11.658], [9.541, 9.507, 8.024], [1.951, 1.014, 10.706], [3.066, 2.214, 5.883], [3.08, 5.499, 9.816], [0.346, 6.641, 5.725], [7.105, 7.512, 18.146], [8.594, 5.095, 19.462], [10.182, 6.899, 15.528], [3.346, 1.311, 21.999], [3.911, 1.8, 16.124], [8.595, 10.403, 21.52], [3.214, 3.543, 16.834], [6.844, 7.998, 23.534], [5.264, 7.971, 15.439], [8.875, 6.324, 17.848], [6.985, 1.174, 19.841], [10.386, 7.723, 17.791], [10.345, 6.559, 22.01], [3.341, 5.185, 23.484], [8.599, 3.894, 23.107], [4.149, 5.177, 17.409], [5.097, 9.146, 23.105], [6.513, 9.516, 15.096], [1.597, 7.675, 21.718], [5.094, 2.43, 21.714], [5.096, 7.677, 21.716], [3.343, 10.435, 23.467], [6.846, 6.82, 16.225], [7.79, 10.492, 16.208], [10.128, 1.893, 10.3], [3.078, 6.313, 19.838], [7.009, 6.324, 19.77], [10.439, 9.112, 19.24], [10.344, 7.997, 23.533], [3.346, 6.558, 22.011], [10.176, 3.847, 19.381], [1.409, 5.127, 19.472], [3.309, 0.943, 19.886], [8.536, 8.911, 17.451], [6.845, 6.561, 22.008], [10.482, 8.964, 14.654], [10.349, 2.745, 23.527], [0.78, 8.919, 16.493], [8.596, 9.149, 23.105], [10.328, 6.361, 19.872], [8.6, 5.153, 21.528], [1.6, 2.429, 21.708], [1.591, 10.401, 21.52], [7.092, 9.01, 19.533], [6.848, 10.441, 23.477], [1.372, 0.978, 17.679], [5.101, 10.402, 21.521], [10.35, 5.187, 23.485], [1.631, 10.451, 19.432], [3.346, 2.741, 23.534], [1.872, 3.528, 18.299], [4.01, 9.649, 14.62], [5.091, 5.151, 21.528], [5.095, 3.894, 23.109], [1.332, -0.095, 14.479], [6.846, 5.188, 23.479], [3.49, 6.993, 18.0], [8.661, 10.264, 19.435], [10.488, 2.395, 18.008], [2.86, 9.095, 18.494], [8.594, 7.678, 21.716], [10.347, 1.31, 22.001], [6.845, 2.748, 23.53], [1.596, 9.145, 23.105], [6.845, 1.312, 22.002], [3.348, 7.995, 23.536], [10.345, 10.439, 23.476], [8.597, 2.429, 21.714], [8.814, 1.067, 17.811], [1.459, 6.386, 17.769], [1.598, 3.894, 23.106], [1.596, 5.15, 21.525], [8.887, 4.227, 13.815], [3.687, 3.629, 11.698], [6.737, 10.453, 11.196], [6.012, 10.869, 17.431], [9.799, 2.138, 14.097], [1.737, 6.149, 15.218], [7.637, 4.056, 17.992], [7.217, 1.831, 15.614], [9.906, 3.226, 16.313], [8.549, 5.137, 15.906], [5.285, 1.029, 14.547], [5.191, 8.106, 17.738], [2.619, 10.186, 16.285], [3.255, 7.483, 15.979], [2.609, 9.97, 12.665], [5.094, 10.08, 19.287], [6.887, 2.197, 17.919], [10.374, 1.126, 19.873], [6.553, 7.998, 12.015], [5.363, 6.73, 14.011]]}, "run_times": ["melt and quench of 2 cells with the learned potential PET-MAD, 64 runs (164 atoms): 2,525 to 8,018 s each on 4 vCPUs (AMD EPYC, Intel Xeon).", "r²SCAN relaxation in VASP, 128 runs (164 atoms): 1,011 to 12,956 s each on 16 vCPUs (AMD EPYC, Intel Xeon).", "HSE06 single point in VASP, 4 runs (164 atoms): 1,352 to 2,880 s each on 16 vCPUs (AMD EPYC)."]}